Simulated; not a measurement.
{"formula": "Mg3PtO2(BO3)2", "space_group": "C2/m", "property": "Seebeck coefficient against doping and temperature", "of": {"carriers": "electrons"}, "method": {"name": "Boltzmann equation at a constant relaxation time, on r²SCAN's bands with spin–orbit coupling", "program": "The DFT code and BoltzTraP2 26.3.1", "known_error": "In our only tests with gaps over 1 eV in r²SCAN, on three oxides and TiCoSb, whose gaps reach 2.2 eV, it fell short of all 14 measured coefficients, typically by a third. Our checks add no k-points between the lines that a note describes, so a value can occasionally be off by several times what they show, above all where many bands cross near an edge, as in a supercell."}, "notes": ["Each mass is that of one parabolic band with as many electrons and the same conductivity or Seebeck coefficient.", "While one sign of carrier conducts, the coefficient depends on how the relaxation time changes with energy, and not on its length. The second set of values has scattering in proportion to the density of states, which in doped crystals missed measurements by more, nearly always falling short, and sometimes had the wrong sign.", "Doping only moves the Fermi level in the static crystal's bands, which is crude at 10²¹ per cm³. Phonon drag and polarons are left out, and whether the crystal can be so doped or so heated isn't calculated.", "The remaining notes are on the crystal's structure and ground state.", "In our tests on compounds of Rh, Ir, Pd, Pt or Au with oxygen or a halogen, the gap in r²SCAN was typically 30 to 50% narrower than HSE06's, which may itself be too wide."], "caution": "Some of these results are doubtful; see the notes after them.", "values": {"net_doping_per_cm3": [1e+18, 1e+19, 1e+20, 1e+21], "seebeck_coefficient_microvolt_per_K": {"300 K": [-809, -610, -412, -214], "600 K": [-845, -647, -448, -247], "900 K": [-856, -658, -459, -256]}, "seebeck_coefficient_with_scattering_by_density_of_states_microvolt_per_K": {"300 K": [-889, -691, -493, -295], "600 K": [-888, -690, -491, -285], "900 K": [-875, -676, -477, -272]}, "seebeck_coefficient_by_axis_microvolt_per_K": {"best conducting": {"300 K": [-814, -616, -417, -219], "600 K": [-847, -649, -450, -248], "900 K": [-853, -655, -456, -253]}, "second": {"300 K": [-779, -581, -382, -179], "600 K": [-826, -627, -429, -230], "900 K": [-871, -672, -474, -278]}, "third": {"300 K": [-750, -552, -353, -154], "600 K": [-862, -664, -467, -279], "900 K": [-910, -712, -514, -317]}}, "conductivity_over_relaxation_time_1e18_per_ohm_m_s": {"300 K": [0.0027, 0.027, 0.27, 2.6], "600 K": [0.0027, 0.027, 0.27, 2.7], "900 K": [0.0027, 0.027, 0.27, 2.7]}, "conductivity_over_relaxation_time_by_axis_1e18_per_ohm_m_s": {"best conducting": {"300 K": [0.0072, 0.072, 0.71, 6.9], "600 K": [0.0072, 0.072, 0.72, 7.2], "900 K": [0.0071, 0.071, 0.71, 7.2]}, "second": {"300 K": [0.00092, 0.0092, 0.091, 0.83], "600 K": [0.0007, 0.007, 0.07, 0.66], "900 K": [0.00069, 0.0069, 0.069, 0.68]}, "third": {"300 K": [0.00015, 0.0015, 0.014, 0.12], "600 K": [0.00011, 0.0011, 0.011, 0.11], "900 K": [0.00013, 0.0013, 0.013, 0.14]}}, "fermi_level_above_the_conduction_band_bottom_eV": {"300 K": [-0.2, -0.14, -0.08, -0.01], "600 K": [-0.42, -0.3, -0.18, -0.05], "900 K": [-0.65, -0.47, -0.29, -0.1]}, "conductivity_mass_in_electron_masses": {"300 K": [10, 10, 10, 11], "600 K": [11, 11, 11, 11], "900 K": [11, 11, 11, 11]}, "seebeck_mass_in_electron_masses": {"300 K": [12, 12, 11, 11], "600 K": [7.6, 7.6, 7.6, 7.1], "900 K": [5.5, 5.5, 5.5, 5.1]}, "highest_power_factor_over_relaxation_time_1e10_W_per_m_K2_s": {"300 K": 12, "600 K": 16, "900 K": 17}, "doping_at_that_power_factor_per_cm3": {"300 K": 1e+21, "600 K": 1e+21, "900 K": 1e+21}, "seebeck_coefficient_at_that_power_factor_microvolt_per_K": {"300 K": -214, "600 K": -247, "900 K": -256}, "gap_of_these_bands_eV": 2.8}, "structure": {"cell": {"a": 16.818, "b": 3.118, "c": 5.214, "beta": 90.37}, "sites": [["Mg", "2a", 0, 0, 0], ["Mg", "4i", 0.185, 0, 0.3338], ["Pt", "2d", 0, 0.5, 0.5], ["B", "4i", 0.3503, 0, 0.1572], ["O", "4i", 0.0589, 0, 0.342], ["O", "4i", 0.3088, 0, 0.38], ["O", "4i", 0.3223, 0, 0.9164], ["O", "4i", 0.4363, 0, 0.1704]], "relaxed_in": "r²SCAN", "starting_structure": "a calculated one from the Open Quantum Materials Database"}, "ground_state": {"method": "r²SCAN", "program": "dft", "energy_above_hull_meV_per_atom": 0, "magnetic_order": "none"}, "notes_on_the_results": {"notes": ["The electrons are so heavy that they may hop rather than move in bands, which the calculation assumes.", "The bands have a gap of 2.80 eV, against a gap of 2.78 eV without spin–orbit coupling.", "Within 0.3 eV of their bottom, the conduction bands have minima at a point near k = (0.07, 0.38, 0.04) (2 valleys) and at the zone-boundary point k = (1, 0, −0.5) (one valley, 0.17 eV higher). Here k is in the reciprocal axes of the conventional cell. Valleys with a barrier of under 15 meV between them count as one. Where two bands cross, the interpolation can make the crossing look like a valley.", "The sums count the calculated bands' states within 1.2 eV of the band edges, with BoltzTraP2's limit on the Fermi function's argument (fd._FD_XMAX) set to 60. For the second set, our script finds the mean squared velocity at each energy in bins of 0.005 meV, on up to eight randomly shifted k-meshes.", "BoltzTraP2 interpolated the bands from 657 k-points that symmetry leaves distinct, and misses further points near the edges by about 1 meV. The crystal's lattice planes lie up to 8.4 Å apart, so each k-point near a band edge was put on a line of 16 across the zone, at right angles to those planes. As a check, the sums were repeated with lines of half as many, and with a Fourier series that is smoother from one line to the next, each time with other random shifts. That changes the given tables of Seebeck coefficients and conductivities by 1% or less, with a coefficient's size taken as at least 86 μV/K and at most 500.", "The values without an axis are for grains of all orientations side by side. In so low a symmetry the axes are the conductivity's principal ones, which are found anew at each doping and temperature. It can conduct under 5% as well along the third as it does at best, so the coefficient there is of little use.", "The highest power factor is sought among the dopings of 10¹⁷ to 10²¹ per cm³ that give the coefficient the carriers' own sign, and leave the Fermi level within 0.5 eV of the gap. At 300, 600 and 900 K it is still rising at one of those limits."]}, "run_times": {"this_property": ["r²SCAN+SOC single point with band energies, 2 runs (14 atoms, 60 k-points): 12 s (bands at 86 k-points) and 22 s (bands at 165 k-points) on 16 vCPUs (Intel Xeon).", "r²SCAN+SOC single point with band energies, 2 runs (14 atoms, 60 k-points, bands at 226 k-points): 47 to 61 s each on 16 vCPUs (Intel Xeon).", "BoltzTraP2, band interpolation and Boltzmann transport, 3 runs (14 atoms, 7 bands): from 13 s (333 irreducible k-points) to 22 s (657 irreducible k-points) on 4 vCPUs (AMD EPYC), summing to 54 s.", "BoltzTraP2, band interpolation and search for valleys (14 atoms, 7 bands, 211 irreducible k-points): 3 s on 4 vCPUs (AMD EPYC).", "Together these used 42 vCPU-minutes."]}}